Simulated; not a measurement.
{"formula": "LaAu2", "space_group": "P6/mmm", "property": "surface energy and work function", "of": {"face": "(1 0 -1 1)", "termination": "Au, with La at 0.46 Å beneath it as cut"}, "method": {"name": "r²SCAN on a slab", "program": "dft", "known_error": "In our r²SCAN tests, work functions were 0.2 eV too low on average and up to 0.7 (37 faces of 16 crystals), and five elements' mean surface energies within 21% of measurement; compounds' are untested."}, "notes": ["The surface stress is rough: in our test on one face of a metal, it went from 0.8 to 1.9 N/m with the mesh and the thickness.", "The cut breaks 22.7 La–Au (3.32 Å), 3.8 Au–Au (2.75 Å) and 3.8 La–La (3.72 Å) bonds per nm², for the two new faces together.", "The slab is bare and stoichiometric. A learned potential (PET-OMat) chose its cut and starting positions, from which r²SCAN relaxed it. A reconstruction may have been missed, and no other thickness was tried.", "The values leave out spin–orbit coupling."], "structure": {"cell": {"a": 4.757, "c": 3.721}, "sites": [["La", "1a", 0, 0, 0], ["Au", "2d", "1/3", "2/3", 0.5]], "relaxed_in": "r²SCAN", "starting_structure": "a calculated one from the Materials Project", "slab": {"atoms": 18, "thickness_A": 16.6, "surface_cell": {"a": 4.76, "b": 6.04, "gamma": 66.8}}}, "values": {"surface_energy_J_per_m2": 0.82, "work_function_eV": 3.29, "tensile_surface_stress_averaged_over_directions_N_per_m": 0.4, "outer_atoms_move_out_from_slab_middle_A": {"Au": -0.22}}, "ground_state": {"method": "r²SCAN", "program": "dft", "energy_above_hull_meV_per_atom": 0, "magnetic_order": "none"}, "notes_on_the_results": {"notes": ["The remaining notes are on the crystal's structure and ground state.", "The crystal's relaxation began in space group Imma with 6 atoms in the primitive cell, and ended within 0.03 Å of the higher symmetry of space group P6/mmm."]}, "run_times": {"this_property": ["The learned potential PET-OMat, first guess at the structure, which DFT may not use (3 atoms): 7 s on 4 vCPUs (Intel Xeon).", "The learned potential PET-OMat, screening and relaxations of candidate slabs, 3 runs (at most 112 atoms): from 23 s (1 face) to 2.3 min (12 faces) on 16 vCPUs, summing to 3.1 min.", "r²SCAN relaxation in a fixed cell, 4 runs (cell with vacuum): from 10 s (12 atoms, 64 k-points, 4 steps) to 34 s (24 atoms, 40 k-points, 3 steps) on 16 vCPUs (AMD EPYC), summing to 88 s.", "r²SCAN single point, 4 runs: from 15 s (6 atoms, 1,512 k-points) to 47 s (24 atoms, 84 k-points, cell with vacuum) on 16 vCPUs (AMD EPYC), summing to 1.9 min.", "r²SCAN single point, 4 runs: from 9 s (3 atoms, 2,592 k-points) to 43 s (12 atoms, 144 k-points, cell with vacuum) on 4 vCPUs (AMD EPYC), summing to 98 s.", "Together these used 1.8 vCPU-hours.", "These runs were for 4 cuts of its faces together."]}}